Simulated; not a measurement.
{"formula": "ScInCrCl6", "space_group": "C2", "property": "magnetocrystalline anisotropy and orbital moments", "method": {"name": "r²SCAN with spin–orbit coupling, in the projected form, by second variation", "program": "dft", "known_error": "Our tests hardly cover such a crystal, and so don't give its error. r²SCAN has no unique form for spins that can tilt. On 60 random magnets with small cells, in the DFT code but with older PAW data and coarser k-meshes, the spin–orbit part in its multicollinear form, which we trust less, differed from the projected form's by a median of 21%, and had the other sign for 6. In the projected form, second variation came within 10% of self-consistent runs for 56 of the 58 of those that had both."}, "notes": ["These values belong to the calculated collinear order, which may well not be the real one, and another order would have others.", "None of the insulators with first-row d³ or high-spin d⁵ ions that we set against measurement had a measured anisotropy over 0.3 meV per magnetic atom. Where the calculated one was larger, PBE and r²SCAN have differed by as much as a factor of two or three.", "The anisotropy is for 0 K, and includes the dipolar energy. We haven't tested the orbital moments against measurements.", "The remaining notes are on the crystal's structure and ground state.", "In our tests on five chlorides and bromides, the gap in r²SCAN with a U was up to 1.5 eV too narrow.", "r²SCAN+U+rVV10 can choose the wrong magnetic order, or give one to a crystal that really has none."], "caution": "Some of these results are doubtful; see the notes after them.", "values": {"anisotropy_constant_MJ_per_m3": 0.24, "anisotropy_energy_meV_per_magnetic_atom": 0.37, "easy_axis": "[1 0 −0.71]", "direction_is_clear_of_the_known_error": null, "spin_magnetisation_T": 0.19, "orbital_moments_μB": {"spins along [1 0 −0.71]": {"Cr": -0.028}, "spins along b": {"Cr": -0.008}}}, "structure": {"cell": {"a": 6.696, "b": 10.919, "c": 6.802, "beta": 92.97}, "sites": [["Sc", "2a", 0, 0, 0], ["In", "2b", 0, 0.6694, 0.5], ["Cr", "2a", 0, 0.3389, 0], ["Cl", "4c", 0.1231, 0.1777, 0.2126], ["Cl", "4c", 0.1728, 0.8606, 0.2315], ["Cl", "4c", 0.1877, 0.491, 0.1906]], "relaxed_in": "r²SCAN+U+rVV10 (U = 1 eV on Cr)", "starting_structure": "a calculated one from the Alexandria database"}, "ground_state": {"method": "r²SCAN+U+rVV10", "program": "dft", "energy_above_hull_meV_per_atom": 24, "magnetic_order": "ferromagnetic", "kind_of_order_is_decided_in_this_method": false}, "notes_on_the_results": {"notes": ["These values may be far off, even in sign, since it is an insulator whose Cr has 4 of one spin's d orbitals, and none of the other's, over 80% full.", "Spin–orbit coupling is added to the collinear state by second variation. In r²SCAN the spin moments within atomic spheres are Cr 3.43 μB. This calculation leaves out the U, so its moments and gap differ from the ground state's. Without spin–orbit coupling, and on a rough k-mesh, the gap is about 1.1 eV.", "The easiest direction comes out as [1 0 −0.71]. Spins along b cost 0.366 meV per magnetic atom more, and along [304], the hardest, 0.373. The barrier between the first two is K = 0.236 MJ/m³, to within about 0.011 from the k-points and their smearing.", "In meV per magnetic atom, the energy along b less that along [1 0 −0.71] is made of +0.366 from spin–orbit coupling in second variation and +0.000 from the dipolar fields between the atoms (without a sample's shape). Half the change in each element's spin–orbit energy is Sc −0.001, In +0.001, Cr +0.401, Cl −0.033. That splits what two elements cause together equally between them, and would add up to the first part if second order were exact.", "Orbital moments are means over a site's atoms, projected on orthogonalised (Löwdin) atomic orbitals, in second variation, and positive where parallel to the atom's spin.", "The anisotropy field 2|K|/M would be 3.16 T and the hardness 2.90, but no field, magnetic hardness or energy product is given as a value where μ₀M is under 0.2 T.", "The dipolar part is summed over the spin density of the run without spin–orbit coupling. It leaves out each atom's field on itself, taking an atom to be all the points that lie nearest to it. With touching spheres as the atoms, it would be +0.008 meV per magnetic atom, in place of +0.000.", "In its projected form, r²SCAN sees the spin density only along the direction that is being tested, so a tilt of the spins away from that direction has no exchange field.", "The finest k-mesh has 360 points, with a smearing of 0.05 eV. The directions are compared by their free energies at that smearing. The PAW data and the cutoff, of 528 eV, are the defaults of the DFT code.", "The remaining notes are on the crystal's structure and ground state.", "The magnetic order is undecided, since the lowest states are too close to rank with confidence.", "The gap depends on the order: in r²SCAN+U+rVV10 and on the same k-points, another state, with opposed spins and no net moment, has a gap that is 0.10 eV wider."]}, "run_times": {"this_property": ["r²SCAN single point (9 atoms, 45 k-points, spin-polarised): 13 s on 4 vCPUs (Intel Xeon).", "NumPy and SciPy, dipolar sum over the spin density: 5 s on 4 vCPUs (Intel Xeon).", "r²SCAN single point with force-theorem magnetic anisotropy, continued from the converged state (9 atoms, 45 k-points, 360-point k-mesh for the non-self-consistent bands, spin-polarised): 1.7 min on 4 vCPUs (Intel Xeon).", "Together these used 7.9 vCPU-minutes."]}}